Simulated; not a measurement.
{"fragment": "HCOO", "formula": "CHO2", "covered_by": "Cl*, 8 in the cell, or 7.8 a nm²", "face": "Ir(111)", "about": "Part of a network of reactions for the thermal atomic layer deposition of Ir on itself. The slab was cut from the crystal at rev-vdW-DF2's lattice (a = 3.859 Å), and is 11.1 Å thick, with its lowest 67% of atoms held. In rev-vdW-DF2's tests of this slab with Cl, CO and an adatom, a finer k-mesh than the energies' moved an energy of adsorption by up to 0.02 eV (1.0%), a wider cell (where the site was the same) by 0.05 eV (2.3%), and more held layers by 0.06 eV (2.9%), where the percentages are of those energies' mean size.", "method": "Plane-wave PAW DFT in our DFT code. rev-vdW-DF2 made the structures and vibrations, from starts that learned potentials proposed, and r²SCAN+rVV10, optB88-vdW and RPBE are single points on those structures. optB88-vdW is close kin to rev-vdW-DF2, so their agreement shows little. RPBE has no dispersion, so it binds large fragments too weakly, to the slab and to each other. A star marks what is adsorbed. Energies are electronic, with no zero-point energy unless they say so. PET-MAD ran with D3 dispersion. The slab is Ir96, with its lowest 64 atoms held, in a cell of 1.03 nm² by 27.5 Å, with a dipole correction. Its k-mesh is 2×2 shifted for structures and 3×3 shifted for energies, which are extrapolated from a Gaussian smearing of 0.2 eV. Each energy had a search for lower electronic states. rev-vdW-DF2's also tested for a magnet, and the other methods have spin only where it found one. In a bond or a structure the slab's atoms are marked (s) and the layer's (l), and z is from the slab's highest atom under the layer alone. Atoms count as bonded within 1.22 times the sum of their covalent radii plus 0.1 Å, and hollows of different stacking aren't told apart. Wavenumbers are with the slab held still, so by the reduced mass the stretch of a bond to one of its atoms is too low, by up to about half where that atom is much the lighter. The layer is held still too, so the stretch of a heavy atom's bond to one of its light atoms can be several times too low. The layer's copies are spectators, and whatever the equation names is added to them. Every structure has that same count, which stay whole on the slab but are arranged anew, and its energy is taken against the layer alone, as its own search arranged it, which needn't be the lowest way. What is added can squeeze the spectators into the rest of a small cell, which can cost more than on a wide face at this coverage. Only a metal atom that is added, bare or in a complex, may bond to spectators, and not if one of its ligands is their like. Any other bond to one counts as another species, and so as another step. Whether such a layer would form, or last at a process's temperature, isn't tested here.", "the_layer_alone_in_rev-vdW-DF2": {"copies_by_their_bonds": {"Cl to 1 Ir": 4, "Cl to 3 Ir": 4}}, "known_errors": ["Against 9 binding energies of H, O and small molecules on Ru, Rh and Ir, derived from measurements, the mean absolute error was 0.33 eV (29% of the mean size) in rev-vdW-DF2, 0.49 (43%) in r²SCAN+rVV10, 0.33 (29%) in optB88-vdW and 0.29 (25%) in RPBE. In rev-vdW-DF2, all of them were too strong. RPBE's error is mostly that of NH₃ and two alkanes, which it binds too weakly or not at all. In rev-vdW-DF2, 7 differences between them of over 0.2 eV (0.61 on average) were 25% off, and 100% had the right sign. So rev-vdW-DF2 missed our pass mark (0.2 eV and 25%, with differences under 50% off and 85% right in sign). Trends between faces are barely tested. No measured case had a halogen, a precursor or a large ligand, or was on Mo or a compound.", "That check is of clean faces. Among spectators only two values were checked, water's binding among O on Ru and CO's barrier to burning among O on Rh (with 0.44 of a layer, against the measured 0.5), and the mean absolute error was 0.18 eV (20% of the mean size) in rev-vdW-DF2, 0.33 (37%) in r²SCAN+rVV10, 0.18 (21%) in optB88-vdW and 0.27 (30%) in RPBE. These are too few for a pass.", "A lower arrangement may exist. A fragment that is no step's reactant has seldom had such a start.", "Of 161 random states and tops on covered faces, a search twice as long from another seed found one lower by over 0.1 eV for 29 (18%), by 1.12 eV at most, and only a higher one for 25. It found one for 1 of the 2 that had none.", "In 14 random cases with no spin in the narrower cells, VASP's r²SCAN+rVV10 gave the saddles' heights over their two ends within 0.008 eV of this program's on average (1.0% of their mean size), and 0.04 eV at worst."], "search": "The learned potential PET-MAD relaxed 72 starts, and then 32 changes to the lowest. Some were set aside, as it bonded to a spectator (4 starts). Another learned potential relaxed the lowest again. DFT relaxed 5 of the proposed structures.", "reaction": "2 H2O(g) + CH4(g) → HCOO* + 3.5 H2(g)", "its_energy_eV": {"covered": {"rev-vdW-DF2": 1.98, "r²SCAN+rVV10": 2.12, "optB88-vdW": 1.81, "RPBE": 3.3, "range": "1.49 eV, 65% of their mean size (0.31 eV without RPBE)", "signs": "agree"}, "clean": {"rev-vdW-DF2": 1.11, "r²SCAN+rVV10": 1.13, "optB88-vdW": 0.99, "RPBE": 2.03}}, "rise_from_the_clean_face_eV": {"rev-vdW-DF2": 0.87, "r²SCAN+rVV10": 0.99, "optB88-vdW": 0.82, "RPBE": 1.27, "range": "0.45 eV, 46% of their mean size (0.17 eV without RPBE)", "signs": "agree"}, "in_rev-vdW-DF2": {"bonded": "O to 1 Ir (×2)", "bonded_on_the_clean_face": "O to 1 Ir (×2)", "bonds_to_the_slab_Å": {"O1–Ir(s)": [2.06], "O4–Ir(s)": [2.06]}, "own_bonds_Å": {"O1–C2": 1.27, "C2–H3": 1.1, "C2–O4": 1.27}, "bader_charge_e": -0.42, "bader_charges_e": {"O1": -1.05, "C2": 1.56, "H3": 0.11, "O4": -1.05}, "work_function_eV": {"the_layer_alone": 6.01, "with_it": 5.8}, "wavenumbers_cm-1": "149 186 260 364 373 405 748 939 1285 1314 1462 3004", "to_the_nearest_spectators_Å": ["C2–Cl(l) 2.75", "O4–Cl(l) 2.88", "O1–Cl(l) 2.89"], "structure_Å": "O1 0.00 0.00 2.03; C2 1.14 0.01 2.59; H3 1.14 0.06 3.69; O4 2.28 0.00 2.03; Ir(s) -0.22 -0.09 -0.01; Ir(s) 2.50 -0.08 -0.02; Cl(l) 1.14 -2.73 2.32; Cl(l) 3.93 2.35 2.32; Cl(l) -1.66 2.35 2.32"}, "run_times": ["a search for a fragment's layers with the learned potential PET-MAD (112 atoms): 2,053 s on 16 vCPUs (AMD EPYC).", "anneals by molecular dynamics, and relaxations with a learned potential, and not DFT (104 atoms): 101 s on one shared H100.", "relaxations with a learned potential, and not DFT, 2 runs (104 to 108 atoms): 1 s each on one shared H100.", "rev-vdW-DF2 relaxation of a slab in our DFT code, 10 runs (104 to 108 atoms): 65 to 356 s each on 16 vCPUs (AMD EPYC, Intel Xeon).", "rev-vdW-DF2 single point on a slab in our DFT code, with a search for lower electronic states, 3 runs (104 to 108 atoms): 75 to 1,957 s each on 16 vCPUs (AMD EPYC, Intel Xeon).", "a search for a fragment's poses with the learned potential PET-MAD (100 atoms): 821 s on 16 vCPUs (AMD EPYC).", "a search for a fragment's poses among spectators with the learned potential PET-MAD (108 atoms): 616 s on 16 vCPUs (Intel Xeon).", "r²SCAN+rVV10 single point on a slab in our DFT code, with a search for lower electronic states, 2 runs (104 to 108 atoms): 242 to 453 s each on 16 vCPUs (AMD EPYC, Intel Xeon).", "optB88-vdW single point on a slab in our DFT code, with a search for lower electronic states, 2 runs (104 to 108 atoms): 56 to 76 s each on 16 vCPUs (AMD EPYC).", "RPBE single point on a slab in our DFT code, with a search for lower electronic states, 2 runs (104 to 108 atoms): 60 to 123 s each on 16 vCPUs (AMD EPYC, Intel Xeon).", "rev-vdW-DF2 force constants of an adsorbate by finite differences in our DFT code (108 atoms): 1,159 s on 16 vCPUs (Intel Xeon)."]}